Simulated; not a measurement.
{"formula": "Na2PdH4", "space_group": "I4/mmm", "property": "effective masses", "method": {"name": "r²SCAN without spin–orbit coupling or phonons, as the bare bands' conductivity masses, averaged over each edge's carriers at 300 K", "program": "Our DFT code and BoltzTraP2 26.3.1", "known_error": "In our tests against HSE06 with spin–orbit coupling, r²SCAN's mean masses were 8% off for the electrons of 12 semiconductors and 13% off for the holes of nine, which were mostly too light."}, "notes": ["A carrier's mass is the harmonic mean over directions.", "The distance to the next band is the least at one k-point, among the states within 0.1 eV of the edge.", "Coordinates of k are in the reciprocal axes of the conventional cell.", "The remaining notes are on the crystal's structure and ground state.", "The gap in r²SCAN is typically 20 to 30% too narrow, by our tests."], "caution": "Some of these results are doubtful; see the notes after them.", "values": {"electron_mass_mₑ": 0.45, "electron_masses_by_direction_mₑ": {"in the ab plane": 0.39, "along c": 0.64}, "electron_density_of_states_mass_mₑ": 0.72, "effective_density_of_conduction_states_at_300_K_per_cm3": 1.5e+19, "conduction_bottom_at": "zone-boundary point k = (0.5, 0.5, 0.5)", "distance_to_the_next_conduction_band_eV": 3.95, "hole_mass_mₑ": 2.2, "hole_masses_by_direction_mₑ": {"in the ab plane": 9.5, "along c": 0.88}, "hole_density_of_states_mass_mₑ": 4.7, "effective_density_of_valence_states_at_300_K_per_cm3": 2.6e+20, "valence_top_at": "zone-boundary point k = (0, 0, 1)", "distance_to_the_next_valence_band_eV": 0.63}, "structure": {"cell": {"a": 5.274, "c": 6.511}, "sites": [["Na", "4d", 0, 0.5, 0.25], ["Pd", "2a", 0, 0, 0], ["H", "8h", 0.22, 0.22, 0]], "relaxed_in": "r²SCAN", "starting_structure": "a calculated one from the Materials Project"}, "ground_state": {"method": "r²SCAN", "program": "our DFT code", "energy_above_hull_meV_per_atom": 0, "magnetic_order": "none"}, "repeats": [{"of": "a calculation of effective masses", "report": ["Carrier masses, on the structure that our DFT code relaxed, by BoltzTraP2 on VASP's bands in r²SCAN without spin–orbit coupling, whose gap is 2.53 eV. They are averaged over the carriers in all of a band edge's valleys at 300 K, with one relaxation time. Below, k is in the reciprocal axes of the conventional cell.", "Electrons, whose edge lies at the zone-boundary point k = (0.5, 0.5, 0.5): 0.39 mₑ in the ab plane and 0.64 along c, with a harmonic mean of 0.45. Their density-of-states mass, with all bands and valleys, is 0.73 mₑ. At the edge's own wavevector, the next band lies 4.44 eV higher. Among the states within 0.1 eV of the edge, that vertical distance falls to about 3.93 eV.", "Holes, whose edge lies at the zone-boundary point k = (0, 0, 1): 9.56 mₑ in the ab plane and 0.89 along c, with a harmonic mean of 2.25. Their density-of-states mass, with all bands and valleys, is 4.79 mₑ. At the edge's own wavevector, the next band lies 0.92 eV lower. Among the states within 0.1 eV of the edge, that vertical distance falls to about 0.63 eV.", "Each run chooses its own uniform k-mesh, which here has 576 points, so part of any difference from another run may be the mesh's."], "run_times": {"this_calculation": ["BoltzTraP2, band interpolation and Boltzmann transport (7 atoms, 2 bands, 513 irreducible k-points): 30 s on 4 vCPUs (AMD EPYC)."]}}], "notes_on_the_results": {"notes": ["HSE06 puts the conduction bottom at zone-boundary point k = (0, 0, 1), so the electrons' masses may differ from these."]}, "run_times": {"this_property": ["Our DFT code, r²SCAN single point with band energies, 6 runs (7 atoms, 5×5×5 k-mesh): from 4 s (bands at 46 k-points) to 9 s (bands at 320 k-points) on 4 vCPUs (AMD EPYC), summing to 41 s.", "BoltzTraP2, band interpolation and Boltzmann transport (7 atoms, 3 bands, 516 irreducible k-points): 25 s on 4 vCPUs (Intel Xeon).", "Together these used 4.4 vCPU-minutes."]}}